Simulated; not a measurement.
{"series": "Reductive elimination of H–Br from MHBr2, in the gas", "what_changes": "the central atom, M", "about": "These values are gathered from the members' own records, and the series may have further members that aren't given here. A pair of members is compared in the methods that have both. The methods disagree on it if two put it in opposite orders, each by more than any stated margin, and it's otherwise too close to tell if one is within that margin. Signs are counted likewise. A percentage is null where the mean size is within the margin. Agreement between methods doesn't show that they're right.", "quantities": [{"quantity": "the reaction's enthalpy at 298 K, in kJ/mol", "methods_and_checks": ["Single points, in Gaussian bases, on PBE0-D3(BJ) structures, with shared vibrational and spin–orbit terms. CCSD(T) is in a triple-zeta basis, with MP2's correction to quadruple zeta. A member may never have been made. The check that follows covers only the members that are marked as within it. On 16 measured enthalpies of reductive elimination (of H2, CH4, SiH4 or a halogen, mostly from groups 13 and 14), ωB97M-V is off by a mean of 11 kJ/mol (3.7%), and passes the marks that were set beforehand."], "members": [{"member": "RuHBr2", "note": "ωB97M-V's reaction energy is 31 kJ/mol below CCSD(T)'s 219 (both electronic), so the main value is unsure. RuBr has a degenerate ground state, whose spin–orbit lowering (about 18 kJ/mol to first order) is treated only roughly, and may be missed in part or wholly. Every method shares that error. The DFT code warned of RuBr in CCSD(T) (reference not lowest), so that method's value is less sure. Its own record has more doubts.", "ωB97M-V": 185.5, "PBE0-D3(BJ)": 214.2, "r²SCAN-D4": 248.8, "ωB97M(2)": 210.6, "CCSD(T)": 217.0}, {"member": "RhHBr2", "note": "ωB97M-V's reaction energy is 35 kJ/mol below CCSD(T)'s 144 (both electronic), so the main value is unsure. The methods disagree on the spin of RhHBr2: the triplet is lower in PBE0-D3(BJ) and r²SCAN-D4. Every value is for the singlet. RhBr has a degenerate ground state, whose spin–orbit lowering (about 14 kJ/mol to first order) is treated only roughly, and may be missed in part or wholly. Every method shares that error. Its own record has more doubts.", "ωB97M-V": 102.4, "PBE0-D3(BJ)": 119.8, "r²SCAN-D4": 159.5, "ωB97M(2)": 135.2, "CCSD(T)": 137.7}, {"member": "IrHBr2", "note": "IrBr has a degenerate ground state, whose spin–orbit lowering (about 64 kJ/mol to first order) is treated only roughly, and may be missed in part or wholly. Every method shares that error. The DFT code warned of IrHBr2 in CCSD(T) (reference not lowest), so that method's value is less sure. Its own record has more doubts.", "ωB97M-V": 232.6, "PBE0-D3(BJ)": 261.8, "r²SCAN-D4": 284.6, "ωB97M(2)": 260.8, "CCSD(T)": 252.7}], "agreement": {"margin": 4.0, "all methods": {"on_each_member's_sign": {"agree": 3, "disagree": 0}, "on_each_pair's_order": {"agree": 3, "disagree": 0}}, "PBE0-D3(BJ) against ωB97M-V": {"on_each_member's_sign": {"agree": 3, "disagree": 0}, "on_each_pair's_order": {"agree": 3, "disagree": 0}, "mean_difference": 25.1, "mean_absolute_difference_as_percent_of_the_mean_size": 14.5, "mean_absolute_difference_in_changes_between_members_as_percent_of_their_mean_size": 9.1}, "r²SCAN-D4 against ωB97M-V": {"on_each_member's_sign": {"agree": 3, "disagree": 0}, "on_each_pair's_order": {"agree": 3, "disagree": 0}, "mean_difference": 57.5, "mean_absolute_difference_as_percent_of_the_mean_size": 33.1, "mean_absolute_difference_in_changes_between_members_as_percent_of_their_mean_size": 8.7}, "ωB97M(2) against ωB97M-V": {"on_each_member's_sign": {"agree": 3, "disagree": 0}, "on_each_pair's_order": {"agree": 3, "disagree": 0}, "mean_difference": 28.7, "mean_absolute_difference_as_percent_of_the_mean_size": 16.5, "mean_absolute_difference_in_changes_between_members_as_percent_of_their_mean_size": 5.9}, "CCSD(T) against ωB97M-V": {"on_each_member's_sign": {"agree": 3, "disagree": 0}, "on_each_pair's_order": {"agree": 3, "disagree": 0}, "mean_difference": 29.0, "mean_absolute_difference_as_percent_of_the_mean_size": 16.7, "mean_absolute_difference_in_changes_between_members_as_percent_of_their_mean_size": 11.7}}}, {"quantity": "the saddle point's enthalpy over the separate reactants at 298 K, in kJ/mol", "methods_and_checks": ["Single points, in Gaussian bases, on PBE0-D3(BJ) structures, with shared vibrational and spin–orbit terms. CCSD(T) is in a triple-zeta basis, with MP2's correction to quadruple zeta. A member may never have been made. The check that follows covers only the members that are marked as within it. A check on 9 measured activation energies (of β-hydride elimination from alkyls of B, Al and Ga, and of the decay of SiH4, Si2H6 and GeH4) missed its marks, as only 5 gave a saddle in PBE0. With ωB97M-V added for such saddles, 9 of the same cases give one, and ωB97M-V is off by a mean of 10 kJ/mol (6.3%), and most on Si2H6, whose saddle lies under its products. Its changes between like molecules are 83% off, and too few are clear for a verdict."], "members": [{"member": "RuHBr2", "note": "In enthalpy the saddle lies below the separate products, so parting those takes more than this barrier. ωB97M-V's reaction energy is 31 kJ/mol below CCSD(T)'s 219 (both electronic), so the main value is unsure. The DFT code warned of the saddle in CCSD(T) (reference not lowest), so that method's value is less sure. Its own record has more doubts.", "ωB97M-V": 115.0, "PBE0-D3(BJ)": 142.2, "r²SCAN-D4": 163.6, "ωB97M(2)": 130.9, "CCSD(T)": 138.2}, {"member": "RhHBr2", "note": "The saddle is a singlet, and leads to products of that spin or to their complex. Reaching the triplet product needs a change of spin, and a saddle in that spin may lie lower. In enthalpy the saddle lies below the separate products, so parting those takes more than this barrier. ωB97M-V's reaction energy is 35 kJ/mol below CCSD(T)'s 144 (both electronic), so the main value is unsure. The methods disagree on the spin of RhHBr2: the triplet is lower in PBE0-D3(BJ) and r²SCAN-D4. Every value is for the singlet. In ωB97M-V, the saddle is a mixture of spins (⟨S²⟩ is 0.82, against 0.00 for a pure singlet), and its energy isn't corrected for that. The DFT code warned of the saddle in ωB97M-V (changed spin), so that method's value is less sure. The DFT code warned of the saddle in ωB97M(2) (changed spin), so that method's value is less sure. The DFT code warned of the saddle in r²SCAN-D4 (changed spin), so that method's value is less sure. Its own record has more doubts.", "ωB97M-V": 80.7, "PBE0-D3(BJ)": 92.5, "r²SCAN-D4": 130.3, "ωB97M(2)": 110.2}, {"member": "IrHBr2", "note": "In enthalpy the saddle lies below the separate products, so parting those takes more than this barrier. IrBr has a degenerate ground state, whose spin–orbit lowering (about 64 kJ/mol to first order) is treated only roughly, and may be missed in part or wholly. Every method shares that error. The DFT code warned of IrHBr2 in CCSD(T) (reference not lowest), so that method's value is less sure. The DFT code warned of the saddle in CCSD(T) (other roots), so that method's value is less sure.", "ωB97M-V": 133.3, "PBE0-D3(BJ)": 155.0, "r²SCAN-D4": 173.5, "ωB97M(2)": 151.0, "CCSD(T)": 151.3}], "agreement": {"margin": 4.0, "all methods": {"on_each_member's_sign": {"agree": 3, "disagree": 0}, "on_each_pair's_order": {"agree": 3, "disagree": 0}}, "PBE0-D3(BJ) against ωB97M-V": {"on_each_member's_sign": {"agree": 3, "disagree": 0}, "on_each_pair's_order": {"agree": 3, "disagree": 0}, "mean_difference": 20.2, "mean_absolute_difference_as_percent_of_the_mean_size": 18.4, "mean_absolute_difference_in_changes_between_members_as_percent_of_their_mean_size": 29.3}, "r²SCAN-D4 against ωB97M-V": {"on_each_member's_sign": {"agree": 3, "disagree": 0}, "on_each_pair's_order": {"agree": 3, "disagree": 0}, "mean_difference": 46.1, "mean_absolute_difference_as_percent_of_the_mean_size": 42.1, "mean_absolute_difference_in_changes_between_members_as_percent_of_their_mean_size": 17.9}, "ωB97M(2) against ωB97M-V": {"on_each_member's_sign": {"agree": 3, "disagree": 0}, "on_each_pair's_order": {"agree": 3, "disagree": 0}, "mean_difference": 21.0, "mean_absolute_difference_as_percent_of_the_mean_size": 19.2, "mean_absolute_difference_in_changes_between_members_as_percent_of_their_mean_size": 25.9}, "CCSD(T) against ωB97M-V": {"on_each_member's_sign": {"agree": 2, "disagree": 0}, "on_each_pair's_order": {"agree": 1, "disagree": 0}, "mean_difference": 20.6, "mean_absolute_difference_as_percent_of_the_mean_size": 16.6, "mean_absolute_difference_in_changes_between_members_as_percent_of_their_mean_size": 28.4}}}]}